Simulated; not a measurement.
{"formula": "KPbSCl", "space_group": "R3m", "property": "band gap", "method": {"name": "HSE06, without phonons or spin–orbit coupling, but for the values that name the coupling", "program": "dft", "known_error": "In our tests on ten halides of Tl or Pb, HSE06 without spin–orbit coupling missed the measured gap by 0.3 eV on average, either way."}, "notes": ["HSE06's band edges were sought on its k-mesh, at points where the ground state's bands lie at or near their edges, and where its own levels pointed to a narrower gap. So a place that symmetry doesn't fix is usually taken from those bands, and is only rough.", "The change that spin–orbit coupling makes to the gap is from HSE06 made self-consistent with it.", "In our tests on five halides of Tl or Pb, HSE06's gap with the coupling was 0.4 to 1.0 eV narrower than the measured one.", "Coordinates of k are in the reciprocal axes of the conventional cell."], "structure": {"cell": {"a": 4.22, "c": 22.388}, "sites": [["K", "3a", 0, 0, 0], ["Pb", "3a", 0, 0, 0.4899], ["S", "3a", 0, 0, 0.7589], ["Cl", "3a", 0, 0, 0.2502]], "relaxed_in": "r²SCAN+rVV10", "starting_structure": "a calculated one from the Alexandria database"}, "values": {"band_gap_eV": 3.06, "gap_type": "indirect", "valence_top_at": "near k = (0.07, 0.1, 1.37)", "conduction_bottom_at": "zone-boundary point k = (0, 0, 1.5)", "least_direct_gap_eV": 3.21, "least_direct_gap_at": "zone-boundary point k = (0, 0, 1.5)", "band_gap_with_spin_orbit_eV": 2.66, "least_direct_gap_with_spin_orbit_eV": 2.8}, "ground_state": {"method": "r²SCAN+rVV10", "program": "dft", "energy_above_hull_meV_per_atom": 76, "band_gap_eV": 2.62, "band_gap_with_spin_orbit_eV": 2.24, "magnetic_order": "none"}, "notes_on_the_results": {"notes": ["At their nearest, the two edges' k-points lie 0.27 Å⁻¹ apart."]}, "run_times": {"this_property": ["HSE06 single point with band energies, 2 runs (4 atoms, bands at 3 k-points): 12 s (32 k-points) and 23 s (100 k-points) on 16 vCPUs (Intel Xeon).", "HSE06+SOC single point with band energies (4 atoms, 32 k-points, bands at 3 k-points): 60 s on 16 vCPUs (Intel Xeon).", "Together these used 25 vCPU-minutes."]}}